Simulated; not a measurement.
{"formula": "GeSi", "space_group": "P6_3mc", "property": "large polarons", "method": {"name": "r²SCAN, by Fröhlich's model and Feynman's solution of it, from the band masses, the Born charges and the vibrations at Γ", "program": "dft", "known_error": "In our tests on six simple semiconductors and halides, the electrons' coupling lay within 20% of the value that follows from measurements in five (listed by Devreese, arXiv:cond-mat/0004497) and was half of it in CuCl (whose measured phonon we took from memory), and holes, edges of d or f bands and compounds of Pb, Bi or Po weren't tested."}, "notes": ["Masses are in electron masses, at the polar phonons' energy from each band edge, and α is the Fröhlich coupling. The model leaves out short-range forces, which can trap a carrier whatever its α.", "Here k is in the reciprocal vectors of the cell that is given."], "caution": "Some of these results are doubtful; see the notes after them.", "values": {"electron_frohlich_coupling": null, "electron_polaron_binding_meV": null, "electron_polaron_mass_m_e": null, "hole_frohlich_coupling": 0.001, "hole_polaron_binding_meV": 0.026, "hole_polaron_mass_m_e": 0.34, "mean_longitudinal_polar_phonon_meV": 51}, "structure": {"cell": {"a": 3.905, "c": 6.454}, "sites": [["Ge", "2b", "1/3", "2/3", 0], ["Si", "2b", "1/3", "2/3", 0.374]], "relaxed_in": "r²SCAN", "starting_structure": "a calculated one from the Materials Project"}, "ground_state": {"method": "r²SCAN", "program": "dft", "energy_above_hull_meV_per_atom": 28, "magnetic_order": "none"}, "notes_on_the_results": {"notes": ["ε∞ is 12.61 and ε₀ is 12.6, and 1/ε∞ − 1/ε₀, as a mean over directions, is 0.0000568. The longitudinal polar modes that screen most lie at about 51 meV.", "Electrons, at M: the conductivity mass is 0.28, and α uses ⟨√m⟩² = 0.42. Summed over the polar modes, α is 0.00, and with a mean phonon of 51 meV the length √(ħ/2mω) is 13.3 Å. The polaron is bound by 0.031 meV, and its mass is 0.28. With the band's anisotropy, the coupling is taken to add to the polaron's mass as α = 0.00 would in a round band. By direction and band, the masses run from about 0.11 to 1.2 or more, so one mass stands for them only roughly. None of these numbers for the electrons counts as a value, since in r²SCAN another valley at a point near k = (0.4, 0, 0.34), or a flat stretch of the band, lies within 0.05 eV of their edge, and the model leaves that out.", "Holes, at Γ: the conductivity mass is 0.34, and α uses ⟨√m⟩² = 0.30, over 2 bands. Summed over the polar modes, α is 0.00, and with a mean phonon of 51 meV the length √(ħ/2mω) is 15.9 Å. The polaron is bound by 0.026 meV, and its mass is 0.34. By direction and band, the masses run from about 0.082 to 0.54 or more, so one mass stands for them only roughly.", "With so narrow a calculated gap, ε∞ and a light band's mass can be far off, and the polarons' values with them.", "The remaining notes are on the crystal's structure and ground state.", "Another structure of this formula, one from the Materials Project in space group P2_1, lies 19 meV per atom below the crystal.", "At its size, the gap in r²SCAN is typically 20 to 40% too narrow, by our tests, and can be under half the real one."]}, "run_times": {"this_property": ["r²SCAN DFPT Γ-point phonons, permittivity and Born charges with their ground state (4 atoms, 600 k-points, further k-points of its own for the field's response): 30 s on 16 vCPUs (AMD EPYC).", "r²SCAN single point with band energies, 4 runs (4 atoms, 320 k-points): from 5 s (bands at 49 k-points) to 8 s (bands at 18 k-points) on 4 vCPUs, summing to 25 s.", "Together these used 9.7 vCPU-minutes."]}}